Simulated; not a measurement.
{"formula": "RbMnPuBr6", "space_group": "P-31c", "property": "Bader charges", "method": {"name": "r²SCAN+U (U = 1.7 eV on Mn and 1 eV on Pu), with Bader's analysis of the density", "program": "our DFT code", "known_error": "In our tests on over 100 crystals, our DFT code's and VASP's mean charges of an element differed by 0.01 e in the median, and by about 0.3 e at most, in perchlorates, where our DFT code's match a calculation with all the electrons."}, "notes": ["A Bader charge is not an oxidation state: in a salt it's usually smaller, and in an alloy it also counts how the atoms share the space.", "Our own script averages the atoms' charges, and gives any maximum of the density on a bond between two like atoms of a non-metal or metalloid to those atoms.", "The values leave out spin–orbit coupling.", "The remaining notes are on the crystal's structure and ground state.", "In our tests on five chlorides and bromides, the gap in r²SCAN with a U was up to 1.5 eV too narrow.", "With spin–orbit coupling a gap in r²SCAN+U is usually too narrow, so it needn't be nearer the real one than the gap without.", "r²SCAN+U can choose the wrong magnetic order, or give one to a crystal that really has none."], "caution": "The crystal's structure or ground state is in some doubt; see the notes after the results.", "values": {"mean_charges_e": {"Rb": 0.88, "Mn": 1.37, "Pu": 1.96, "Br": -0.7}, "mean_basin_volumes_Å3": {"Rb": 30.4, "Mn": 12.5, "Pu": 21.7, "Br": 41.8}}, "structure": {"cell": {"a": 7.265, "c": 15.044}, "sites": [["Rb", "2b", 0, 0, 0], ["Mn", "2c", "1/3", "2/3", 0.25], ["Pu", "2d", "2/3", "1/3", 0.25], ["Br", "12i", 0.0184, 0.3776, 0.1441]], "relaxed_in": "r²SCAN+U (U = 1.7 eV on Mn and 1 eV on Pu)", "starting_structure": "a calculated one from the Alexandria database"}, "ground_state": {"method": "r²SCAN+U", "program": "our DFT code", "energy_above_hull_meV_per_atom": 20, "magnetic_order": "antiferromagnetic"}, "notes_on_the_results": {"notes": ["The basins leave out 8% of the cell, where the density is under 0.001 electrons per bohr³.", "The remaining notes are on the crystal's structure and ground state.", "The ground state's moments on plutonium are the spins alone, without the orbital moments that spin–orbit coupling brings. The real moments on plutonium, and their order, may be quite different, or they may vanish.", "An order of the f orbitals shifts atoms by up to 0.02 Å, which is averaged out in the structure that is given."]}, "run_times": {"this_property": ["Our DFT code, r²SCAN+U single point with Bader charges (18 atoms, 60 k-points, spin-polarised): 2.0 min on 16 vCPUs (Intel Xeon)."]}}